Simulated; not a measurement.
{"fragment": "CCHCHC(C)CHC", "formula": "C7H3", "face": "Rh(211)", "about": "Part of a network of reactions for the thermal atomic layer deposition of Rh on itself. The slab was cut from the crystal at rev-vdW-DF2's lattice (a = 3.811 Å), and is 8.4 Å thick, with its lowest 50% of atoms held. It has (111) terraces three atoms wide, between (100) steps. In rev-vdW-DF2's tests of this slab with Cl, CO and an adatom, a finer k-mesh than the energies' moved an energy of adsorption by up to 0.02 eV (1.3%), a wider cell (where the site was the same) by 0.006 eV (0.4%), and more held layers by 0.03 eV (1.7%), where the percentages are of those energies' mean size. The clean slab has no moment in rev-vdW-DF2, but r²SCAN+rVV10 has a magnetic state that is 2 meV an atom lower, which isn't used.", "method": "Plane-wave PAW DFT. rev-vdW-DF2 made the structures and vibrations, from starts that learned potentials proposed, and r²SCAN+rVV10, optB88-vdW and RPBE are single points on those structures. optB88-vdW is close kin to rev-vdW-DF2, so their agreement shows little, and RPBE has no dispersion, so it binds large fragments too weakly. A star marks what is adsorbed. Each fragment is alone in its cell on a clean face, where a film that grows is crowded and rough. Energies are electronic, with no zero-point energy unless they say so. The slab is Rh72, with its lowest 36 atoms held, in a cell of 1.07 nm² by 25 Å, with a dipole correction. Its k-mesh is 2×2 shifted for structures and 3×3 for energies, which are extrapolated from a Gaussian smearing of 0.2 eV. Each energy had a search for lower electronic states. rev-vdW-DF2's also tested for a magnet, and the other methods have spin only where it found one. Free molecules and solids were relaxed in rev-vdW-DF2 too, in cells and meshes of their own, and each method has one cutoff for them and the slab. Atoms count as bonded within 1.22 times the sum of their covalent radii plus 0.1 Å, and hollows of different stacking aren't told apart. Wavenumbers are with the slab held still, so by the reduced mass the stretch of a bond to one of its atoms is too low, by up to about half where that atom is much the lighter.", "search": "The learned potential PET-MAD relaxed 112 starts, which were made by docking it at random sites. It then tried 96 changes to the lowest. Another learned potential relaxed 144 more starts. DFT relaxed 5 of the proposed structures.", "known_errors": ["Against 9 binding energies of H, O and small molecules on Ru, Rh and Ir, derived from measurements, the mean absolute error was 0.33 eV (29% of the mean size) in rev-vdW-DF2, 0.49 (43%) in r²SCAN+rVV10, 0.33 (29%) in optB88-vdW and 0.29 (25%) in RPBE. In rev-vdW-DF2, all of them were too strong. RPBE's error is mostly that of NH₃ and two alkanes, which it binds too weakly or not at all. In rev-vdW-DF2, 7 differences between them of over 0.2 eV (0.61 on average) were 25% off, and 100% had the right sign. So rev-vdW-DF2 missed our pass mark (0.2 eV and 25%, with differences under 50% off and 85% right in sign). Trends between faces are barely tested. No measured case had a halogen, a precursor or a large ligand, or was on Mo or a compound.", "A random 75 early fragments were searched again, about three times as hard and from another seed. In rev-vdW-DF2 that found a state over 0.1 eV lower (3% of a mean formation energy) in 6 of them, by at most 0.8 eV. The larger ones among them had had about 50 to 65 starts on PET-MAD, where later ones have 112."], "first_starts_that_became_something_else_on_PET-MAD": {"cyclo[C(C)CHCCCHCH]*": 6, "cyclo[C(CHC)CCCHCH]*": 3, "CCHCHCCCHC*": 2, "CHCC(C)CHCHC*": 2, "others": 5}, "formation_energy_eV": {"reaction": "7 CH4(g) → CCHCHC(C)CHC* + 12.5 H2(g)", "rev-vdW-DF2": 6.85, "r²SCAN+rVV10": 7.54, "optB88-vdW": 7.11, "RPBE": 9.53, "range": "2.68 eV, 35% of their mean size (0.69 eV without RPBE)", "signs": "agree"}, "in_rev-vdW-DF2": {"bonded": "C to 3 Rh (×2); C to 1 Rh (×3); C to 2 Rh", "bonds_to_the_slab_Å": {"C1–Rh(s)": [1.97, 2.01, 2.03], "C2–Rh(s)": [2.28], "C6–Rh(s)": [2.25], "C7–Rh(s)": [1.96, 2.0, 2.02], "C8–Rh(s)": [2.21], "C10–Rh(s)": [1.9, 1.92]}, "own_bonds_Å": {"C1–C2": 1.45, "C2–C4": 1.44, "C4–C6": 1.45, "C6–C7": 1.45, "C6–C8": 1.45, "C8–C10": 1.42}, "bader_charge_e": -0.93, "bader_charges_e": {"C1": -0.31, "C2": -0.07, "C4": -0.07, "C6": -0.03, "C7": -0.32, "C8": -0.07, "C10": -0.26}, "work_function_eV": {"clean": 5.15, "with_it": 4.54}, "d_band_centre_of_the_bonded_atoms_when_clean_eV": -1.78, "largest_move_of_a_slab_atom_Å": 0.26, "wavenumbers_cm-1": "176 226 327 336 377 389 404 422 454 485 506 561 615 664 714 734 774 824 927 1034 1113 1129 1171 1256 1303 1327 1372 3018 3044 3070", "poses_and_their_eV_above_it_on_the_structures_mesh": [["C to 3 Rh (×2); C to 1 Rh (×3); C to 2 Rh", 0.0], ["C to 3 Rh (×2); C to 1 Rh (×4); C to 4 Rh", 0.05], ["C to 4 Rh (×2); C to 1 Rh (×4); C to 3 Rh", 0.2], ["C to 3 Rh (×3); C to 1 Rh", 0.41]], "structure_Å": "C1 0.00 0.00 0.26; C2 -0.74 -0.74 1.26; H3 -0.17 -1.40 1.93; C4 -2.03 -0.28 1.70; H5 -2.45 -0.72 2.61; C6 -2.66 0.91 1.19; C7 -2.04 1.81 0.23; C8 -4.05 1.19 1.53; H9 -4.45 0.97 2.53; C10 -4.82 1.91 0.58; Rh(s) -0.64 -0.72 -1.50; Rh(s) 1.75 0.10 -0.62; Rh(s) -0.24 1.84 -0.55; Rh(s) -1.94 -2.29 0.10; Rh(s) -4.05 -0.54 0.17; Rh(s) -2.72 1.04 -1.50; Rh(s) -2.33 3.62 -0.57; Rh(s) -4.79 2.79 -1.12; Rh(s) -6.36 0.96 0.03"}, "run_times": ["a search for a fragment's poses with the learned potential PET-MAD (82 atoms): 630 s on 16 vCPUs (AMD EPYC).", "relaxations with a learned potential, and not DFT (82 atoms): 25 s on one shared H100.", "rev-vdW-DF2 relaxation of a slab, 6 runs (72 to 82 atoms): 34 to 261 s each on 16 vCPUs (AMD EPYC, Intel Xeon).", "rev-vdW-DF2 single point on a slab, with a search for lower electronic states, 4 runs (72 to 82 atoms): 25 to 704 s each on 16 vCPUs (AMD EPYC, Intel Xeon).", "r²SCAN+rVV10 single point on a slab, with a search for lower electronic states, 2 runs (72 to 82 atoms): 122 to 195 s each on 16 vCPUs (AMD EPYC).", "optB88-vdW single point on a slab, with a search for lower electronic states, 2 runs (72 to 82 atoms): 38 to 57 s each on 16 vCPUs (AMD EPYC).", "RPBE single point on a slab, with a search for lower electronic states, 2 runs (72 to 82 atoms): 29 to 212 s each on 16 vCPUs (AMD EPYC, Intel Xeon).", "rev-vdW-DF2 force constants of an adsorbate by finite differences in the DFT code, 2 runs (82 atoms): 610 to 627 s each on 16 vCPUs (AMD EPYC)."]}